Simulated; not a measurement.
{"material": "amorphous Ca₀.₉Al₀.₁O₁.₀₅ on GaN", "family": "amorphous insulators on GaN and silicon carbide", "design": {"channel": "GaN", "host": "Ca", "guest": "Al", "share": 0.1, "nitrogen": 0}, "what": "one periodic stack of amorphous Ca₀.₉Al₀.₁O₁.₀₅ and GaN(0001), with two interfaces", "formula": "Al6Ca52Ga120H18N120O70", "method": "Quenched from the melt with the learned potential PET-MAD, and partly relaxed in r²SCAN with the channel's inner planes held. The barriers use this stack's line-up, HSE06 edges for the channel, and dielectric-dependent PBE0 edges for the vibrating glass. The channel is two mirrored halves, whose backs are capped with hydrogen and face each other across a gap.", "check_against_measurements": {"summary": "Barriers for holes were compared with 18 photoemission values from three groups, mostly of simple oxides on GaN. A change of insulator within one group's values was 0.63 eV off, against 1.03 eV for predicting no change, but among the metal oxides alone it was hardly better than predicting no change. Barriers for electrons failed the same check (1.6 eV off, no better than no change), and oxynitrides, the interface's own dipole and the other properties are unchecked.", "properties": {"barrier for holes": {"bar": "missed, with an error in a change of 0.63 eV, where 0.5 was allowed and predicting no change gives 1.03", "least_change_taken_as_resolved": "0.65 eV"}}, "failed": {"barrier for electrons": "an error in a change of 1.63 eV, against a bar of 0.50 and 1.60 for predicting no change"}}, "known_limit": "Against 12 measured cases on GaN and SiC, ten of this method's conduction edges were within about 0.8 eV, as often high as low. MgO's was about 3 eV too low, and that of an oxide of Al and Ti 1.5 eV too high. So a change in the barrier for electrons between insulators was no better than predicting none.", "caveats": ["By our own rule, a cell is partly crystallised if its cations' strongest Bragg peak is over half a perfect crystal's. Glassy ones have 0.15 to 0.4 of it, and some lie between.", "The hybrid's gaps of these glasses can miss those of real films by about 2 eV either way. Silica's is 9.9 eV against a measured 8.9 (Afanas'ev and Stesmans, 2000), and MgO's barriers on GaN are 2.3 eV for holes and 0.1 for electrons, against a measured 1.2 and 2.8 (Supardan and colleagues, 2019)."], "quench_ps": 13.8, "partly_crystallised": false, "strongest_bragg_peak_of_the_cations": 0.409, "barriers_ev": {"electrons": 1.625, "holes": 0.518}, "r2scan_gap_at_one_k_point_ev": 1.725, "largest_force_left_ev_angstrom": 0.084, "structure_from_learned_potential": {"lattice_angstrom": [[9.567, 5.524, 0.0], [-9.567, 5.524, 0.0], [0.0, 0.0, 51.819]], "sites_fractional": [["Ga", 0.9971, 0.5082, 0.5437], ["Ga", 0.1809, 0.8364, 0.5439], ["Ga", 0.997, 0.9873, 0.5434], ["Ga", 0.1675, 0.334, 0.5356], ["Ga", 0.3254, 0.6482, 0.5436], ["Ga", 0.3318, 0.1765, 0.5435], ["Ga", 0.5162, 0.5024, 0.5438], ["Ga", 0.6656, 0.8408, 0.5438], ["Ga", 0.5012, 1.0, 0.534], ["Ga", 0.6625, 0.3189, 0.5435], ["Ga", 0.8341, 0.6657, 0.5352], ["Ga", 0.8525, 0.1706, 0.5428], ["N", 0.1692, 0.6657, 0.53], ["N", 0.337, 0.0101, 0.5291], ["N", 0.1589, 0.1602, 0.5291], ["N", 0.3441, 0.4946, 0.5286], ["N", 0.4912, 0.8245, 0.5298], ["N", 0.5036, 0.3318, 0.5298], ["N", 0.671, 0.6765, 0.5291], ["N", 0.8364, 0.9978, 0.5297], ["N", 0.6778, 0.1617, 0.5287], ["N", 0.8247, 0.4922, 0.5291], ["N", 0.0092, 0.8283, 0.5289], ["N", 0.005, 0.3453, 0.5285], ["Ga", 0.1669, 0.6665, 0.4923], ["Ga", 0.3314, 0.0013, 0.491], ["Ga", 0.1656, 0.1643, 0.4911], ["Ga", 0.3363, 0.5008, 0.491], ["Ga", 0.4989, 0.8298, 0.4912], ["Ga", 0.5005, 0.3332, 0.4922], ["Ga", 0.6654, 0.6678, 0.4911], ["Ga", 0.8337, 0.9996, 0.4921], ["Ga", 0.6702, 0.1684, 0.4908], ["Ga", 0.8323, 0.4973, 0.4911], ["Ga", 0.0028, 0.8344, 0.491], ["Ga", 0.9992, 0.335, 0.4909], ["N", 0.0, 0.5, 0.479], ["N", 0.1667, 0.8333, 0.479], ["N", 0.0, 0.0, 0.479], ["N", 0.1667, 0.3333, 0.479], ["N", 0.3333, 0.6667, 0.479], ["N", 0.3333, 0.1667, 0.479], ["N", 0.5, 0.5, 0.479], ["N", 0.6667, 0.8333, 0.479], ["N", 0.5, 0.0, 0.479], ["N", 0.6667, 0.3333, 0.479], ["N", 0.8333, 0.6667, 0.479], ["N", 0.8333, 0.1667, 0.479], ["Ga", 0.0, 0.5, 0.4412], ["Ga", 0.1667, 0.8333, 0.4412], ["Ga", 0.0, 0.0, 0.4412], ["Ga", 0.1667, 0.3333, 0.4412], ["Ga", 0.3333, 0.6667, 0.4412], ["Ga", 0.3333, 0.1667, 0.4412], ["Ga", 0.5, 0.5, 0.4412], ["Ga", 0.6667, 0.8333, 0.4412], ["Ga", 0.5, 0.0, 0.4412], ["Ga", 0.6667, 0.3333, 0.4412], ["Ga", 0.8333, 0.6667, 0.4412], ["Ga", 0.8333, 0.1667, 0.4412], ["N", 0.1667, 0.6667, 0.4289], ["N", 0.3333, 1.0, 0.4289], ["N", 0.1667, 0.1667, 0.4289], ["N", 0.3333, 0.5, 0.4289], ["N", 0.5, 0.8333, 0.4289], ["N", 0.5, 0.3333, 0.4289], ["N", 0.6667, 0.6667, 0.4289], ["N", 0.8333, 1.0, 0.4289], ["N", 0.6667, 0.1667, 0.4289], ["N", 0.8333, 0.5, 0.4289], ["N", 0.0, 0.8333, 0.4289], ["N", 1.0, 0.3333, 0.4289], ["Ga", 0.1667, 0.6667, 0.3911], ["Ga", 0.3333, 1.0, 0.3911], ["Ga", 0.1667, 0.1667, 0.3911], ["Ga", 0.3333, 0.5, 0.3911], ["Ga", 0.5, 0.8333, 0.3911], ["Ga", 0.5, 0.3333, 0.3911], ["Ga", 0.6667, 0.6667, 0.3911], ["Ga", 0.8333, 1.0, 0.3911], ["Ga", 0.6667, 0.1667, 0.3911], ["Ga", 0.8333, 0.5, 0.3911], ["Ga", 0.0, 0.8333, 0.3911], ["Ga", 1.0, 0.3333, 0.3911], ["N", 0.0, 0.5, 0.3787], ["N", 0.1667, 0.8333, 0.3787], ["N", 0.0, 0.0, 0.3787], ["N", 0.1667, 0.3333, 0.3787], ["N", 0.3333, 0.6667, 0.3787], ["N", 0.3333, 0.1667, 0.3787], ["N", 0.5, 0.5, 0.3787], ["N", 0.6667, 0.8333, 0.3787], ["N", 0.5, 0.0, 0.3787], ["N", 0.6667, 0.3333, 0.3787], ["N", 0.8333, 0.6667, 0.3787], ["N", 0.8333, 0.1667, 0.3787], ["Ga", 0.0, 0.5, 0.341], ["Ga", 0.1667, 0.8333, 0.341], ["Ga", 0.0, 0.0, 0.341], ["Ga", 0.1667, 0.3333, 0.341], ["Ga", 0.3333, 0.6667, 0.341], ["Ga", 0.3333, 0.1667, 0.341], ["Ga", 0.5, 0.5, 0.341], ["Ga", 0.6667, 0.8333, 0.341], ["Ga", 0.5, 0.0, 0.341], ["Ga", 0.6667, 0.3333, 0.341], ["Ga", 0.8333, 0.6667, 0.341], ["Ga", 0.8333, 0.1667, 0.341], ["N", 0.1667, 0.6667, 0.3286], ["N", 0.3333, 1.0, 0.3286], ["N", 0.1667, 0.1667, 0.3286], ["N", 0.3333, 0.5, 0.3286], ["N", 0.5, 0.8333, 0.3286], ["N", 0.5, 0.3333, 0.3286], ["N", 0.6667, 0.6667, 0.3286], ["N", 0.8333, 1.0, 0.3286], ["N", 0.6667, 0.1667, 0.3286], ["N", 0.8333, 0.5, 0.3286], ["N", 0.0, 0.8333, 0.3286], ["N", 1.0, 0.3333, 0.3286], ["H", 0.3333, 1.0, 0.3089], ["H", 0.1667, 0.1667, 0.3089], ["H", 0.3333, 0.5, 0.3089], ["H", 0.5, 0.8333, 0.3089], ["H", 0.6667, 0.6667, 0.3089], ["H", 0.6667, 0.1667, 0.3089], ["H", 0.8333, 0.5, 0.3089], ["H", 0.0, 0.8333, 0.3089], ["H", 1.0, 0.3333, 0.3089], ["Ga", 0.0029, 0.4929, 0.9988], ["Ga", 0.1634, 0.8359, 0.9975], ["Ga", 0.0019, 0.0168, 0.0003], ["Ga", 0.1716, 0.3331, 0.9985], ["Ga", 0.335, 0.6686, 0.0081], ["Ga", 0.3443, 0.1656, 0.9998], ["Ga", 0.5055, 0.5058, 0.9971], ["Ga", 0.6768, 0.8308, 0.9985], ["Ga", 0.4948, 0.991, 0.9976], ["Ga", 0.6648, 0.3318, 0.0085], ["Ga", 0.8339, 0.6586, 0.9975], ["Ga", 0.8286, 0.163, 0.9972], ["N", 0.1647, 0.6674, 0.0116], ["N", 0.3325, 0.9935, 0.0121], ["N", 0.1798, 0.1723, 0.0125], ["N", 0.3383, 0.5017, 0.0126], ["N", 0.5076, 0.8326, 0.0124], ["N", 0.5016, 0.3404, 0.0131], ["N", 0.6711, 0.6637, 0.0117], ["N", 0.8289, 0.0016, 0.0128], ["N", 0.6601, 0.1603, 0.012], ["N", 0.8382, 0.4969, 0.0131], ["N", 0.9958, 0.8359, 0.0102], ["N", 0.0002, 0.3258, 0.0116], ["Ga", 0.1641, 0.6672, 0.0504], ["Ga", 0.3331, 0.9988, 0.0495], ["Ga", 0.1684, 0.1674, 0.0498], ["Ga", 0.334, 0.4976, 0.0506], ["Ga", 0.504, 0.8358, 0.0505], ["Ga", 0.4975, 0.3344, 0.0509], ["Ga", 0.6673, 0.6661, 0.0492], ["Ga", 0.8328, 0.0003, 0.0499], ["Ga", 0.6664, 0.1631, 0.0504], ["Ga", 0.8361, 0.5024, 0.0508], ["Ga", 0.9991, 0.834, 0.0487], ["Ga", 0.9998, 0.3314, 0.0492], ["N", 0.0, 0.5, 0.0625], ["N", 0.1667, 0.8333, 0.0625], ["N", 0.0, 0.0, 0.0625], ["N", 0.1667, 0.3333, 0.0625], ["N", 0.3333, 0.6667, 0.0625], ["N", 0.3333, 0.1667, 0.0625], ["N", 0.5, 0.5, 0.0625], ["N", 0.6667, 0.8333, 0.0625], ["N", 0.5, 0.0, 0.0625], ["N", 0.6667, 0.3333, 0.0625], ["N", 0.8333, 0.6667, 0.0625], ["N", 0.8333, 0.1667, 0.0625], ["Ga", 0.0, 0.5, 0.1002], ["Ga", 0.1667, 0.8333, 0.1002], ["Ga", 0.0, 0.0, 0.1002], ["Ga", 0.1667, 0.3333, 0.1002], ["Ga", 0.3333, 0.6667, 0.1002], ["Ga", 0.3333, 0.1667, 0.1002], ["Ga", 0.5, 0.5, 0.1002], ["Ga", 0.6667, 0.8333, 0.1002], ["Ga", 0.5, 0.0, 0.1002], ["Ga", 0.6667, 0.3333, 0.1002], ["Ga", 0.8333, 0.6667, 0.1002], ["Ga", 0.8333, 0.1667, 0.1002], ["N", 0.1667, 0.6667, 0.1126], ["N", 0.3333, 1.0, 0.1126], ["N", 0.1667, 0.1667, 0.1126], ["N", 0.3333, 0.5, 0.1126], ["N", 0.5, 0.8333, 0.1126], ["N", 0.5, 0.3333, 0.1126], ["N", 0.6667, 0.6667, 0.1126], ["N", 0.8333, 1.0, 0.1126], ["N", 0.6667, 0.1667, 0.1126], ["N", 0.8333, 0.5, 0.1126], ["N", 0.0, 0.8333, 0.1126], ["N", 1.0, 0.3333, 0.1126], ["Ga", 0.1667, 0.6667, 0.1504], ["Ga", 0.3333, 1.0, 0.1504], ["Ga", 0.1667, 0.1667, 0.1504], ["Ga", 0.3333, 0.5, 0.1504], ["Ga", 0.5, 0.8333, 0.1504], ["Ga", 0.5, 0.3333, 0.1504], ["Ga", 0.6667, 0.6667, 0.1504], ["Ga", 0.8333, 1.0, 0.1504], ["Ga", 0.6667, 0.1667, 0.1504], ["Ga", 0.8333, 0.5, 0.1504], ["Ga", 0.0, 0.8333, 0.1504], ["Ga", 1.0, 0.3333, 0.1504], ["N", 0.0, 0.5, 0.1627], ["N", 0.1667, 0.8333, 0.1627], ["N", 0.0, 0.0, 0.1627], ["N", 0.1667, 0.3333, 0.1627], ["N", 0.3333, 0.6667, 0.1627], ["N", 0.3333, 0.1667, 0.1627], ["N", 0.5, 0.5, 0.1627], ["N", 0.6667, 0.8333, 0.1627], ["N", 0.5, 0.0, 0.1627], ["N", 0.6667, 0.3333, 0.1627], ["N", 0.8333, 0.6667, 0.1627], ["N", 0.8333, 0.1667, 0.1627], ["Ga", 0.0, 0.5, 0.2005], ["Ga", 0.1667, 0.8333, 0.2005], ["Ga", 0.0, 0.0, 0.2005], ["Ga", 0.1667, 0.3333, 0.2005], ["Ga", 0.3333, 0.6667, 0.2005], ["Ga", 0.3333, 0.1667, 0.2005], ["Ga", 0.5, 0.5, 0.2005], ["Ga", 0.6667, 0.8333, 0.2005], ["Ga", 0.5, 0.0, 0.2005], ["Ga", 0.6667, 0.3333, 0.2005], ["Ga", 0.8333, 0.6667, 0.2005], ["Ga", 0.8333, 0.1667, 0.2005], ["N", 0.1667, 0.6667, 0.2128], ["N", 0.3333, 1.0, 0.2128], ["N", 0.1667, 0.1667, 0.2128], ["N", 0.3333, 0.5, 0.2128], ["N", 0.5, 0.8333, 0.2128], ["N", 0.5, 0.3333, 0.2128], ["N", 0.6667, 0.6667, 0.2128], ["N", 0.8333, 1.0, 0.2128], ["N", 0.6667, 0.1667, 0.2128], ["N", 0.8333, 0.5, 0.2128], ["N", 0.0, 0.8333, 0.2128], ["N", 1.0, 0.3333, 0.2128], ["H", 0.3333, 1.0, 0.2325], ["H", 0.1667, 0.1667, 0.2325], ["H", 0.3333, 0.5, 0.2325], ["H", 0.5, 0.8333, 0.2325], ["H", 0.6667, 0.6667, 0.2325], ["H", 0.6667, 0.1667, 0.2325], ["H", 0.8333, 0.5, 0.2325], ["H", 0.0, 0.8333, 0.2325], ["H", 1.0, 0.3333, 0.2325], ["O", 0.1776, 0.1363, 0.7233], ["O", 0.7356, 0.1045, 0.6231], ["O", 0.416, 0.1119, 0.626], ["O", 0.9348, 0.2036, 0.5752], ["Ca", 0.5004, 0.6575, 0.6001], ["Ca", 0.6503, 0.9582, 0.9418], ["O", 0.5207, 0.4045, 0.8095], ["Ca", 0.6687, 0.8932, 0.6478], ["Al", 0.4573, 0.803, 0.6851], ["O", 0.3051, 0.2117, 0.5772], ["O", 0.7023, 0.7043, 0.8056], ["O", 0.339, 0.3821, 0.7563], ["O", 0.8212, 0.6029, 0.9635], ["Ca", 0.9854, 0.4594, 0.795], ["Ca", 0.9905, 0.3598, 0.7119], ["Ca", 0.6149, 0.1454, 0.8072], ["Ca", 0.2998, 0.2004, 0.6531], ["Ca", 0.1903, 0.3312, 0.6013], ["Ca", 0.494, 0.3125, 0.7661], ["Ca", 0.6625, 0.3829, 0.8488], ["Ca", 0.3507, 0.5912, 0.9456], ["O", 0.8573, 0.1468, 0.7306], ["Ca", 0.0513, 0.4345, 0.8906], ["Ca", 0.2783, 0.5416, 0.6549], ["Ca", 0.9442, 0.9919, 0.7161], ["O", 0.0131, 0.2816, 0.7764], ["O", 0.8148, 0.3121, 0.6804], ["O", 0.4925, 0.7517, 0.9123], ["Ca", 0.2348, 0.8829, 0.7818], ["O", 0.5094, 0.8526, 0.7167], ["Ca", 0.5854, 0.5468, 0.6556], ["Ca", 0.5735, 0.8159, 0.7941], ["O", 0.3769, 0.7201, 0.7711], ["Ca", 0.6295, 0.1971, 0.6492], ["O", 0.507, 0.6895, 0.6702], ["Ca", 0.9798, 0.2167, 0.6549], ["O", 0.2087, 0.9826, 0.6728], ["O", 0.9949, 0.4726, 0.9643], ["O", 0.2053, 0.0979, 0.9191], ["Ca", 0.9412, 0.5097, 0.6519], ["O", 0.4006, 0.7818, 0.6197], ["O", 0.9659, 0.5353, 0.5774], ["Al", 0.2023, 0.222, 0.8953], ["O", 0.0461, 0.5725, 0.7231], ["O", 0.4741, 0.9355, 0.9637], ["Ca", 0.6913, 0.0766, 0.701], ["O", 0.8552, 0.01, 0.6754], ["O", 0.7377, 0.4342, 0.6292], ["O", 0.9204, 0.991, 0.7632], ["O", 0.6385, 0.2513, 0.5765], ["O", 0.1992, 0.6106, 0.9176], ["O", 0.1486, 0.843, 0.9622], ["O", 0.7011, 0.0442, 0.7799], ["Ca", 0.2868, 0.6954, 0.7325], ["Ca", 0.7764, 0.3666, 0.95], ["O", 0.9795, 0.9283, 0.5769], ["Ca", 0.1751, 0.6583, 0.6004], ["O", 0.6115, 0.5515, 0.856], ["O", 0.9435, 0.7862, 0.9141], ["O", 0.7846, 0.1689, 0.9625], ["Al", 0.8666, 0.12, 0.764], ["Ca", 0.2909, 0.5014, 0.7858], ["O", 0.7509, 0.7554, 0.6299], ["O", 0.3275, 0.8976, 0.8982], ["O", 0.5566, 0.1605, 0.7215], ["O", 0.5112, 0.1597, 0.8451], ["Ca", 0.0198, 0.6428, 0.9356], ["Ca", 0.5127, 0.9947, 0.7501], ["O", 0.4296, 0.602, 0.824], ["Ca", 0.8464, 0.6506, 0.6055], ["Ca", 0.462, 0.9656, 0.8617], ["O", 0.0909, 0.1274, 0.6275], ["Ca", 0.4597, 0.5739, 0.8793], ["O", 0.4425, 0.8615, 0.8248], ["Ca", 0.0241, 0.941, 0.9449], ["Al", 0.3348, 0.7415, 0.8999], ["O", 0.5058, 0.5181, 0.9614], ["Ca", 0.3305, 0.0734, 0.7106], ["Ca", 0.1246, 0.7777, 0.6984], ["O", 0.0088, 0.0942, 0.9685], ["Ca", 0.516, 0.3288, 0.6006], ["Ca", 0.8483, 0.3216, 0.599], ["O", 0.0663, 0.4302, 0.6282], ["O", 0.7062, 0.4711, 0.7489], ["Ca", 0.3397, 0.3026, 0.9446], ["O", 0.3253, 0.6813, 0.8675], ["O", 0.5306, 0.9673, 0.6681], ["O", 0.3511, 0.3889, 0.9037], ["O", 0.4067, 0.1781, 0.9665], ["Ca", 0.8596, 0.006, 0.5994], ["O", 0.2901, 0.5674, 0.5762], ["O", 0.4766, 0.3438, 0.6841], ["Ca", 0.3099, 0.8886, 0.6473], ["O", 0.2548, 0.8789, 0.7363], ["Ca", 0.3248, 0.1744, 0.8282], ["O", 0.1642, 0.0317, 0.7996], ["O", 0.2026, 0.136, 0.8665], ["O", 0.7066, 0.828, 0.9634], ["O", 0.9794, 0.7006, 0.782], ["Ca", 0.1831, 0.0078, 0.5998], ["Ca", 0.7546, 0.5384, 0.7904], ["O", 0.0611, 0.2493, 0.9031], ["O", 0.1737, 0.573, 0.8175], ["Ca", 0.523, 0.9862, 0.598], ["Ca", 0.9179, 0.6587, 0.7394], ["O", 0.2128, 0.3845, 0.9645], ["O", 0.155, 0.3658, 0.6842], ["O", 0.3923, 0.4374, 0.6282], ["O", 0.8796, 0.4193, 0.9132], ["O", 0.7827, 0.3802, 0.8144], ["Ca", 0.6691, 0.3703, 0.7085], ["Al", 0.3299, 0.6819, 0.8328], ["Ca", 0.15, 0.1651, 0.7656], ["Ca", 0.9648, 0.8792, 0.6591], ["Ca", 0.7071, 0.6659, 0.9383], ["Ca", 0.0064, 0.2736, 0.9452], ["O", 0.2439, 0.8649, 0.5773], ["O", 0.9236, 0.7754, 0.7008], ["Ca", 0.3111, 0.3555, 0.7118], ["Ca", 0.1283, 0.9297, 0.8882], ["Al", 0.5682, 0.5684, 0.8243], ["O", 0.4454, 0.1001, 0.7804], ["Ca", 0.9375, 0.8727, 0.7964], ["O", 0.584, 0.5312, 0.5769], ["O", 0.2745, 0.7186, 0.68], ["O", 0.6429, 0.8718, 0.5779], ["Ca", 0.3394, 0.9938, 0.9408], ["O", 0.0445, 0.732, 0.6324]]}, "structure_after_r2scan": {"lattice_angstrom": [[9.567, 5.524, 0.0], [-9.567, 5.524, 0.0], [0.0, 0.0, 51.819]], "sites_fractional": [["Ga", 0.9958, 0.5091, 0.5437], ["Ga", 0.1787, 0.839, 0.5442], ["Ga", 0.9932, 0.9886, 0.5437], ["Ga", 0.1669, 0.3344, 0.5364], ["Ga", 0.3231, 0.6506, 0.544], ["Ga", 0.3301, 0.178, 0.5438], ["Ga", 0.5138, 0.5052, 0.5444], ["Ga", 0.663, 0.8429, 0.5443], ["Ga", 0.5006, 0.0011, 0.535], ["Ga", 0.6594, 0.3202, 0.5436], ["Ga", 0.8333, 0.6664, 0.5363], ["Ga", 0.8494, 0.1728, 0.5432], ["N", 0.1676, 0.6683, 0.5301], ["N", 0.3367, 0.0116, 0.5294], ["N", 0.157, 0.1606, 0.5292], ["N", 0.3418, 0.4967, 0.5291], ["N", 0.4895, 0.8256, 0.5296], ["N", 0.5016, 0.3347, 0.5299], ["N", 0.6704, 0.6781, 0.5296], ["N", 0.8339, 0.0, 0.5299], ["N", 0.6757, 0.1638, 0.5289], ["N", 0.823, 0.493, 0.5291], ["N", 0.0068, 0.8304, 0.5293], ["N", 0.0047, 0.3459, 0.5288], ["Ga", 0.1669, 0.667, 0.4925], ["Ga", 0.3317, 0.0016, 0.4914], ["Ga", 0.1652, 0.1644, 0.4914], ["Ga", 0.3361, 0.5009, 0.4914], ["Ga", 0.4985, 0.8301, 0.4915], ["Ga", 0.5002, 0.3338, 0.4925], ["Ga", 0.6656, 0.6683, 0.4916], ["Ga", 0.8334, 0.9999, 0.4924], ["Ga", 0.6699, 0.1683, 0.4911], ["Ga", 0.8319, 0.4976, 0.4914], ["Ga", 0.0025, 0.8344, 0.4915], ["Ga", 0.9994, 0.3353, 0.4912], ["N", 0.0, 0.5, 0.479], ["N", 0.1667, 0.8333, 0.479], ["N", 0.0, 0.0, 0.479], ["N", 0.1667, 0.3333, 0.479], ["N", 0.3333, 0.6667, 0.479], ["N", 0.3333, 0.1667, 0.479], ["N", 0.5, 0.5, 0.479], ["N", 0.6667, 0.8333, 0.479], ["N", 0.5, 0.0, 0.479], ["N", 0.6667, 0.3333, 0.479], ["N", 0.8333, 0.6667, 0.479], ["N", 0.8333, 0.1667, 0.479], ["Ga", 0.0, 0.5, 0.4412], ["Ga", 0.1667, 0.8333, 0.4412], ["Ga", 0.0, 0.0, 0.4412], ["Ga", 0.1667, 0.3333, 0.4412], ["Ga", 0.3333, 0.6667, 0.4412], ["Ga", 0.3333, 0.1667, 0.4412], ["Ga", 0.5, 0.5, 0.4412], ["Ga", 0.6667, 0.8333, 0.4412], ["Ga", 0.5, 0.0, 0.4412], ["Ga", 0.6667, 0.3333, 0.4412], ["Ga", 0.8333, 0.6667, 0.4412], ["Ga", 0.8333, 0.1667, 0.4412], ["N", 0.1667, 0.6667, 0.4289], ["N", 0.3333, 1.0, 0.4289], ["N", 0.1667, 0.1667, 0.4289], ["N", 0.3333, 0.5, 0.4289], ["N", 0.5, 0.8333, 0.4289], ["N", 0.5, 0.3333, 0.4289], ["N", 0.6667, 0.6667, 0.4289], ["N", 0.8333, 1.0, 0.4289], ["N", 0.6667, 0.1667, 0.4289], ["N", 0.8333, 0.5, 0.4289], ["N", 0.0, 0.8333, 0.4289], ["N", 1.0, 0.3333, 0.4289], ["Ga", 0.1667, 0.6667, 0.3911], ["Ga", 0.3333, 1.0, 0.3911], ["Ga", 0.1667, 0.1667, 0.3911], ["Ga", 0.3333, 0.5, 0.3911], ["Ga", 0.5, 0.8333, 0.3911], ["Ga", 0.5, 0.3333, 0.3911], ["Ga", 0.6667, 0.6667, 0.3911], ["Ga", 0.8333, 1.0, 0.3911], ["Ga", 0.6667, 0.1667, 0.3911], ["Ga", 0.8333, 0.5, 0.3911], ["Ga", 0.0, 0.8333, 0.3911], ["Ga", 1.0, 0.3333, 0.3911], ["N", 0.0, 0.5, 0.3787], ["N", 0.1667, 0.8333, 0.3787], ["N", 0.0, 0.0, 0.3787], ["N", 0.1667, 0.3333, 0.3787], ["N", 0.3333, 0.6667, 0.3787], ["N", 0.3333, 0.1667, 0.3787], ["N", 0.5, 0.5, 0.3787], ["N", 0.6667, 0.8333, 0.3787], ["N", 0.5, 0.0, 0.3787], ["N", 0.6667, 0.3333, 0.3787], ["N", 0.8333, 0.6667, 0.3787], ["N", 0.8333, 0.1667, 0.3787], ["Ga", 0.0, 0.5, 0.341], ["Ga", 0.1667, 0.8333, 0.341], ["Ga", 0.0, 0.0, 0.341], ["Ga", 0.1667, 0.3333, 0.341], ["Ga", 0.3333, 0.6667, 0.341], ["Ga", 0.3333, 0.1667, 0.341], ["Ga", 0.5, 0.5, 0.341], ["Ga", 0.6667, 0.8333, 0.341], ["Ga", 0.5, 0.0, 0.341], ["Ga", 0.6667, 0.3333, 0.341], ["Ga", 0.8333, 0.6667, 0.341], ["Ga", 0.8333, 0.1667, 0.341], ["N", 0.1667, 0.6667, 0.3286], ["N", 0.3333, 1.0, 0.3286], ["N", 0.1667, 0.1667, 0.3286], ["N", 0.3333, 0.5, 0.3286], ["N", 0.5, 0.8333, 0.3286], ["N", 0.5, 0.3333, 0.3286], ["N", 0.6667, 0.6667, 0.3286], ["N", 0.8333, 1.0, 0.3286], ["N", 0.6667, 0.1667, 0.3286], ["N", 0.8333, 0.5, 0.3286], ["N", 0.0, 0.8333, 0.3286], ["N", 1.0, 0.3333, 0.3286], ["H", 0.3333, 1.0, 0.3089], ["H", 0.1667, 0.1667, 0.3089], ["H", 0.3333, 0.5, 0.3089], ["H", 0.5, 0.8333, 0.3089], ["H", 0.6667, 0.6667, 0.3089], ["H", 0.6667, 0.1667, 0.3089], ["H", 0.8333, 0.5, 0.3089], ["H", 0.0, 0.8333, 0.3089], ["H", 1.0, 0.3333, 0.3089], ["Ga", 0.9979, 0.4912, 0.9977], ["Ga", 0.16, 0.837, 0.9977], ["Ga", 0.0001, 0.0174, 0.0011], ["Ga", 0.1687, 0.3325, 0.9986], ["Ga", 0.3331, 0.6681, 0.0068], ["Ga", 0.3446, 0.1664, 0.0], ["Ga", 0.5032, 0.5072, 0.9972], ["Ga", 0.6757, 0.8315, 0.9981], ["Ga", 0.4928, 0.9913, 0.9977], ["Ga", 0.664, 0.3322, 0.0079], ["Ga", 0.8308, 0.6582, 0.9978], ["Ga", 0.8261, 0.1611, 0.9963], ["N", 0.1621, 0.6667, 0.0107], ["N", 0.3306, 0.9936, 0.0123], ["N", 0.1795, 0.1728, 0.0126], ["N", 0.336, 0.5017, 0.0128], ["N", 0.5059, 0.8322, 0.012], ["N", 0.5015, 0.3414, 0.013], ["N", 0.6693, 0.6647, 0.0117], ["N", 0.8264, 0.0015, 0.013], ["N", 0.6591, 0.1607, 0.0118], ["N", 0.8368, 0.4974, 0.0131], ["N", 0.9929, 0.8362, 0.0107], ["N", 0.9972, 0.3258, 0.0112], ["Ga", 0.1638, 0.6669, 0.0499], ["Ga", 0.3328, 0.9988, 0.0496], ["Ga", 0.1687, 0.1678, 0.0499], ["Ga", 0.3338, 0.4981, 0.0504], ["Ga", 0.5035, 0.8353, 0.0501], ["Ga", 0.4978, 0.3348, 0.0507], ["Ga", 0.6671, 0.6665, 0.0492], ["Ga", 0.8319, 0.0003, 0.0499], ["Ga", 0.6663, 0.1633, 0.0501], ["Ga", 0.8359, 0.5022, 0.0506], ["Ga", 0.9984, 0.8339, 0.0489], ["Ga", 0.9991, 0.3314, 0.0489], ["N", 0.0, 0.5, 0.0625], ["N", 0.1667, 0.8333, 0.0625], ["N", 0.0, 0.0, 0.0625], ["N", 0.1667, 0.3333, 0.0625], ["N", 0.3333, 0.6667, 0.0625], ["N", 0.3333, 0.1667, 0.0625], ["N", 0.5, 0.5, 0.0625], ["N", 0.6667, 0.8333, 0.0625], ["N", 0.5, 0.0, 0.0625], ["N", 0.6667, 0.3333, 0.0625], ["N", 0.8333, 0.6667, 0.0625], ["N", 0.8333, 0.1667, 0.0625], ["Ga", 0.0, 0.5, 0.1002], ["Ga", 0.1667, 0.8333, 0.1002], ["Ga", 0.0, 0.0, 0.1002], ["Ga", 0.1667, 0.3333, 0.1002], ["Ga", 0.3333, 0.6667, 0.1002], ["Ga", 0.3333, 0.1667, 0.1002], ["Ga", 0.5, 0.5, 0.1002], ["Ga", 0.6667, 0.8333, 0.1002], ["Ga", 0.5, 0.0, 0.1002], ["Ga", 0.6667, 0.3333, 0.1002], ["Ga", 0.8333, 0.6667, 0.1002], ["Ga", 0.8333, 0.1667, 0.1002], ["N", 0.1667, 0.6667, 0.1126], ["N", 0.3333, 1.0, 0.1126], ["N", 0.1667, 0.1667, 0.1126], ["N", 0.3333, 0.5, 0.1126], ["N", 0.5, 0.8333, 0.1126], ["N", 0.5, 0.3333, 0.1126], ["N", 0.6667, 0.6667, 0.1126], ["N", 0.8333, 1.0, 0.1126], ["N", 0.6667, 0.1667, 0.1126], ["N", 0.8333, 0.5, 0.1126], ["N", 0.0, 0.8333, 0.1126], ["N", 1.0, 0.3333, 0.1126], ["Ga", 0.1667, 0.6667, 0.1504], ["Ga", 0.3333, 1.0, 0.1504], ["Ga", 0.1667, 0.1667, 0.1504], ["Ga", 0.3333, 0.5, 0.1504], ["Ga", 0.5, 0.8333, 0.1504], ["Ga", 0.5, 0.3333, 0.1504], ["Ga", 0.6667, 0.6667, 0.1504], ["Ga", 0.8333, 1.0, 0.1504], ["Ga", 0.6667, 0.1667, 0.1504], ["Ga", 0.8333, 0.5, 0.1504], ["Ga", 0.0, 0.8333, 0.1504], ["Ga", 1.0, 0.3333, 0.1504], ["N", 0.0, 0.5, 0.1627], ["N", 0.1667, 0.8333, 0.1627], ["N", 0.0, 0.0, 0.1627], ["N", 0.1667, 0.3333, 0.1627], ["N", 0.3333, 0.6667, 0.1627], ["N", 0.3333, 0.1667, 0.1627], ["N", 0.5, 0.5, 0.1627], ["N", 0.6667, 0.8333, 0.1627], ["N", 0.5, 0.0, 0.1627], ["N", 0.6667, 0.3333, 0.1627], ["N", 0.8333, 0.6667, 0.1627], ["N", 0.8333, 0.1667, 0.1627], ["Ga", 0.0, 0.5, 0.2005], ["Ga", 0.1667, 0.8333, 0.2005], ["Ga", 0.0, 0.0, 0.2005], ["Ga", 0.1667, 0.3333, 0.2005], ["Ga", 0.3333, 0.6667, 0.2005], ["Ga", 0.3333, 0.1667, 0.2005], ["Ga", 0.5, 0.5, 0.2005], ["Ga", 0.6667, 0.8333, 0.2005], ["Ga", 0.5, 0.0, 0.2005], ["Ga", 0.6667, 0.3333, 0.2005], ["Ga", 0.8333, 0.6667, 0.2005], ["Ga", 0.8333, 0.1667, 0.2005], ["N", 0.1667, 0.6667, 0.2128], ["N", 0.3333, 1.0, 0.2128], ["N", 0.1667, 0.1667, 0.2128], ["N", 0.3333, 0.5, 0.2128], ["N", 0.5, 0.8333, 0.2128], ["N", 0.5, 0.3333, 0.2128], ["N", 0.6667, 0.6667, 0.2128], ["N", 0.8333, 1.0, 0.2128], ["N", 0.6667, 0.1667, 0.2128], ["N", 0.8333, 0.5, 0.2128], ["N", 0.0, 0.8333, 0.2128], ["N", 1.0, 0.3333, 0.2128], ["H", 0.3333, 1.0, 0.2325], ["H", 0.1667, 0.1667, 0.2325], ["H", 0.3333, 0.5, 0.2325], ["H", 0.5, 0.8333, 0.2325], ["H", 0.6667, 0.6667, 0.2325], ["H", 0.6667, 0.1667, 0.2325], ["H", 0.8333, 0.5, 0.2325], ["H", 0.0, 0.8333, 0.2325], ["H", 1.0, 0.3333, 0.2325], ["O", 0.1501, 0.1533, 0.7252], ["O", 0.7257, 0.1119, 0.6248], ["O", 0.4053, 0.1223, 0.627], ["O", 0.9222, 0.2077, 0.5761], ["Ca", 0.4945, 0.6677, 0.6017], ["Ca", 0.6335, 0.9516, 0.9412], ["O", 0.4848, 0.4437, 0.8068], ["Ca", 0.6563, 0.9044, 0.6511], ["Al", 0.4369, 0.8177, 0.688], ["O", 0.3009, 0.2166, 0.5771], ["O", 0.6942, 0.7344, 0.8109], ["O", 0.317, 0.4049, 0.756], ["O", 0.8124, 0.6003, 0.9638], ["Ca", 0.9812, 0.4812, 0.7953], ["Ca", 0.9667, 0.3768, 0.7144], ["Ca", 0.6259, 0.2033, 0.8091], ["Ca", 0.2904, 0.212, 0.6539], ["Ca", 0.1789, 0.3453, 0.6032], ["Ca", 0.4758, 0.3365, 0.7658], ["Ca", 0.6979, 0.4187, 0.8592], ["Ca", 0.3379, 0.574, 0.9403], ["O", 0.8269, 0.1586, 0.7319], ["Ca", 0.0439, 0.4526, 0.89], ["Ca", 0.261, 0.5577, 0.6565], ["Ca", 0.9181, 0.0038, 0.7181], ["O", 0.9783, 0.2935, 0.7773], ["O", 0.7866, 0.3322, 0.6835], ["O", 0.4716, 0.7641, 0.9105], ["Ca", 0.2119, 0.9189, 0.7853], ["O", 0.4815, 0.8745, 0.7196], ["Ca", 0.5597, 0.5601, 0.6584], ["Ca", 0.5592, 0.8495, 0.8021], ["O", 0.3828, 0.7463, 0.7762], ["Ca", 0.6203, 0.2083, 0.6499], ["O", 0.4886, 0.7033, 0.6741], ["Ca", 0.9692, 0.2241, 0.6561], ["O", 0.1975, 0.9963, 0.675], ["O", 0.9777, 0.4657, 0.9631], ["O", 0.1926, 0.1123, 0.9203], ["Ca", 0.9264, 0.5199, 0.6526], ["O", 0.387, 0.7901, 0.6214], ["O", 0.9622, 0.5385, 0.5769], ["Al", 0.1963, 0.2421, 0.8966], ["O", 0.0388, 0.5912, 0.7288], ["O", 0.4632, 0.9351, 0.9639], ["Ca", 0.6548, 0.0993, 0.705], ["O", 0.8506, 0.0175, 0.6758], ["O", 0.7299, 0.4365, 0.6279], ["O", 0.8949, 0.0086, 0.7648], ["O", 0.6276, 0.2524, 0.5767], ["O", 0.1808, 0.6189, 0.9204], ["O", 0.1367, 0.8497, 0.9628], ["O", 0.6785, 0.0672, 0.7836], ["Ca", 0.2768, 0.7131, 0.7393], ["Ca", 0.7634, 0.3629, 0.9474], ["O", 0.9684, 0.9331, 0.5775], ["Ca", 0.1649, 0.6664, 0.6009], ["O", 0.6002, 0.5512, 0.8583], ["O", 0.9319, 0.7948, 0.9148], ["O", 0.7763, 0.1658, 0.9616], ["Al", 0.837, 0.1337, 0.7655], ["Ca", 0.3182, 0.5282, 0.7902], ["O", 0.7189, 0.7557, 0.6304], ["O", 0.3017, 0.9033, 0.8985], ["O", 0.5286, 0.1873, 0.7269], ["O", 0.5306, 0.2065, 0.848], ["Ca", 0.0056, 0.6503, 0.9362], ["Ca", 0.4877, 0.0155, 0.7552], ["O", 0.4335, 0.6397, 0.8331], ["Ca", 0.8264, 0.6598, 0.6073], ["Ca", 0.4461, 0.0053, 0.864], ["O", 0.0829, 0.1392, 0.6281], ["Ca", 0.4427, 0.5861, 0.8785], ["O", 0.3939, 0.867, 0.8319], ["Ca", 0.0127, 0.9499, 0.9453], ["Al", 0.3071, 0.7456, 0.9003], ["O", 0.5025, 0.5215, 0.9617], ["Ca", 0.304, 0.0908, 0.7137], ["Ca", 0.1167, 0.7904, 0.7026], ["O", 0.0045, 0.1017, 0.9702], ["Ca", 0.509, 0.3345, 0.601], ["Ca", 0.8386, 0.3301, 0.5996], ["O", 0.0539, 0.441, 0.6288], ["O", 0.6964, 0.4938, 0.7523], ["Ca", 0.3387, 0.3055, 0.9459], ["O", 0.2622, 0.65, 0.8709], ["O", 0.5165, 0.9813, 0.6702], ["O", 0.3387, 0.4116, 0.9075], ["O", 0.4088, 0.1808, 0.9668], ["Ca", 0.8473, 0.0122, 0.6004], ["O", 0.285, 0.5766, 0.5769], ["O", 0.4536, 0.361, 0.6862], ["Ca", 0.2951, 0.9002, 0.6491], ["O", 0.2415, 0.9015, 0.7413], ["Ca", 0.3339, 0.2102, 0.8271], ["O", 0.1466, 0.0687, 0.8017], ["O", 0.2085, 0.161, 0.8682], ["O", 0.7079, 0.8339, 0.9629], ["O", 0.9682, 0.737, 0.785], ["Ca", 0.1724, 0.0161, 0.6003], ["Ca", 0.745, 0.5691, 0.7938], ["O", 0.0514, 0.2656, 0.9031], ["O", 0.1665, 0.5644, 0.8181], ["Ca", 0.5107, 0.9939, 0.5997], ["Ca", 0.9071, 0.6807, 0.7428], ["O", 0.2082, 0.3865, 0.9649], ["O", 0.1278, 0.383, 0.6854], ["O", 0.3768, 0.4494, 0.63], ["O", 0.8478, 0.4327, 0.9083], ["O", 0.7873, 0.4273, 0.8189], ["Ca", 0.6472, 0.3941, 0.7108], ["Al", 0.2999, 0.685, 0.8372], ["Ca", 0.1228, 0.1948, 0.7672], ["Ca", 0.9597, 0.8913, 0.6622], ["Ca", 0.7037, 0.6671, 0.9381], ["Ca", 0.0019, 0.2738, 0.9456], ["O", 0.2361, 0.8726, 0.5779], ["O", 0.915, 0.789, 0.7033], ["Ca", 0.2837, 0.3727, 0.7125], ["Ca", 0.1142, 0.947, 0.8883], ["Al", 0.5603, 0.5912, 0.8279], ["O", 0.4318, 0.1357, 0.7872], ["Ca", 0.9196, 0.9043, 0.7988], ["O", 0.5765, 0.5382, 0.5778], ["O", 0.2558, 0.7332, 0.6808], ["O", 0.6345, 0.8788, 0.5778], ["Ca", 0.3283, 0.9932, 0.9414], ["O", 0.027, 0.7429, 0.6331]]}, "definitions": "The barrier for holes is the channel's valence edge less the insulator's, and that for electrons is the insulator's conduction edge less the channel's. By our own rule, the glass's valence edge passes over one filled level for every 20 anions, which in oxides usually puts it 0.2 to 0.7 eV under the highest, and with nitrogen can put it further. Its conduction edge passes over up to as many empty levels that are spread over fewer than ten atoms.", "run_times": ["r²SCAN and HSE06 on the channel's crystal (4 atoms): 11 s on 16 vCPUs (Intel Xeon).", "melt, quench and vibrations of the glass with PET-MAD, 6 runs (113 atoms): 914 to 3,038 s each on 4 vCPUs (AMD EPYC, Intel Xeon).", "r²SCAN relaxation of the glass in the DFT code, 6 runs (113 atoms): 83 to 1,224 s each on 16 vCPUs (AMD EPYC, Intel Xeon).", "levels of the glass in the DFT code, once with HSE06 and twice with dielectric-dependent PBE0, 6 runs (113 atoms): 298 to 519 s each on 16 vCPUs (AMD EPYC, Intel Xeon).", "melt and quench of the insulator on the channel with PET-MAD, 10 runs (296 atoms): 811 to 6,843 s each on 16 vCPUs (AMD EPYC, Intel Xeon).", "r²SCAN relaxation of the stack in the DFT code, 10 runs (386 atoms): 426 to 1,309 s each on 16 vCPUs (AMD EPYC, Intel Xeon)."]}